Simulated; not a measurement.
{"formula": "TiP2O7", "space_group": "C2/c", "property": "spin–orbit splittings at the band edges", "method": {"name": "r²SCAN with spin–orbit coupling", "program": "dft", "known_error": "In our tests on 11 semiconductors with no atom heavier than tellurium, r²SCAN's split-off energies were typically 5% under the measured ones (in Carrier and Wei, arXiv:cond-mat/0403409), while its gaps are usually too narrow, and its spin splittings have had only one test against measurement (Sakano et al., arXiv:1205.3005)."}, "notes": ["The bands, and so the gap, were made self-consistent with spin–orbit coupling, with no atom moved.", "The crystal has an inversion, which with time reversal keeps every level twofold, so no band's spins are split.", "Coordinates of k are in the reciprocal axes of the conventional cell.", "The remaining notes are on the crystal's structure and ground state.", "In a wide-gap oxide of Ti, V, Nb, Ta, Mo or W, the gap in r²SCAN is typically 0 to 15% below the measured edge of absorption, by our tests."], "structure": {"cell": {"a": 6.644, "b": 7.738, "c": 9.056, "beta": 103.17}, "sites": [["Ti", "4a", 0, 0, 0], ["P", "8f", 0.1886, 0.3653, 0.2001], ["O", "4e", 0, 0.4592, 0.25], ["O", "8f", 0.1099, 0.1941, 0.1284], ["O", "8f", 0.1471, 0.1575, 0.6536], ["O", "8f", 0.2416, 0.0146, 0.9105]], "relaxed_in": "r²SCAN", "starting_structure": "a guess, made by putting other elements into another crystal's structure, and relaxing or resizing it with learned potentials"}, "values": {"r²SCAN_gap_without_the_coupling_eV": 3.29, "r²SCAN_gap_with_the_coupling_eV": 3.29, "valence_top_at": "near k = (0.17, 0, 0.25)", "conduction_bottom_at": "Γ", "valence_spin_splitting_meV": 0, "valence_spin_splitting_coefficient_α_eV_Å": 0, "conduction_spin_splitting_meV": 0, "conduction_spin_splitting_coefficient_α_eV_Å": 0}, "ground_state": {"method": "r²SCAN", "program": "dft", "energy_above_hull_meV_per_atom": 17, "magnetic_order": "none"}, "notes_on_the_results": {"notes": ["Without the coupling, neither edge is a threefold level that lies clear of the other bands, so no split-off energy is given.", "The remaining notes are on the crystal's structure and ground state.", "The crystal lies 17 meV per atom above another structure of this formula, one built by analogy with a form of TiAs₂O₇, in space group P2_1/c."]}, "run_times": {"this_property": ["r²SCAN+SOC single point with band energies (20 atoms, 45 k-points, with a search for the band edges over many further k-points): 18 s on 16 vCPUs (AMD EPYC)."]}}